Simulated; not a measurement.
{"formula": "Mn2Pd3O8", "space_group": "C2/m", "property": "infrared spectrum", "method": {"name": "r²SCAN+U (U = 1.7 eV on Mn), from the harmonic vibrations at Γ and the Born charges, with those charges from Berry phases, and with the electronic permittivity in HSE06", "program": "dft", "known_error": "In our tests of r²SCAN on 200 measured infrared and Raman lines of 41 crystals, half of the frequencies were within 1.6% and nine in ten within 7%, soft ones worst, but no intensity was compared with a measurement; none of those tests was on a magnet."}, "notes": ["In our tests HSE06's electronic permittivity was 5% below the measured one in MnO, and 7 to 25% below PBEsol+U's in four oxides.", "By symmetry, the optical modes are 10Ag + 8Bg, seen in Raman spectra alone; and 7Au + 11Bu, seen in infrared spectra alone.", "Only a few kinds of bond are examined in naming a mode's motion, so it may also stretch others.", "The lines are at their harmonic, transverse frequencies. Stability away from Γ wasn't calculated. Intensities are areas, averaged over directions and for a mole of the formula as it's written. A relative one has the largest as 100, and is null where symmetry forbids the line. Brackets give the direction of the field that is absorbed. Only the main shares of the kinetic energy are given.", "The remaining notes are on the crystal's structure and ground state.", "In our tests on oxides of divalent Mn or Ni, the gap in r²SCAN with a U was mostly too narrow, by up to 1.8 eV.", "r²SCAN+U can choose the wrong magnetic order, or give one to a crystal that really has none."], "caution": "Some of these results are doubtful; see the notes after them.", "structure": {"cell": {"a": 10.185, "b": 5.988, "c": 5.169, "beta": 104.13}, "sites": [["Mn", "4i", 0.2918, 0, 0.8887], ["Pd", "2a", 0, 0, 0], ["Pd", "4h", 0, 0.2523, 0.5], ["O", "4i", 0.1034, 0, 0.3825], ["O", "4i", 0.3948, 0, 0.6021], ["O", "8j", 0.1186, 0.2267, 0.8742]], "relaxed_in": "r²SCAN+U (U = 1.7 eV on Mn)", "starting_structure": "a calculated one from the Alexandria database"}, "values": {"infrared_active_lines": 18, "strongest_line_cm-1": 527, "its_intensity_km_per_mol": 1297, "total_intensity_km_per_mol": 7266, "highest_polar_longitudinal_frequency_cm-1": 657, "lines": [{"frequency_cm-1": 137, "symmetry": "Ag", "relative_intensity": null, "raman_active": true, "kinetic_energy": "Mn 93%"}, {"frequency_cm-1": 162, "symmetry": "Bu (⊥ b)", "relative_intensity": 12, "raman_active": false, "kinetic_energy": "Mn 53%, Pd 31%, O 16%"}, {"frequency_cm-1": 166, "symmetry": "Au (∥ b)", "relative_intensity": 5, "raman_active": false, "kinetic_energy": "Mn 66%, Pd 26%"}, {"frequency_cm-1": 171, "symmetry": "Bg", "relative_intensity": null, "raman_active": true, "kinetic_energy": "Pd 51%, Mn 37%"}, {"frequency_cm-1": 171, "symmetry": "Bu (⊥ b)", "relative_intensity": 10, "raman_active": false, "kinetic_energy": "Pd 35%, O 34%, Mn 31%"}, {"frequency_cm-1": 201, "symmetry": "Ag", "relative_intensity": null, "raman_active": true, "kinetic_energy": "Mn 82%, O 16%"}, {"frequency_cm-1": 219, "symmetry": "Bg", "relative_intensity": null, "raman_active": true, "kinetic_energy": "Pd 57%, O 27%, Mn 16%"}, {"frequency_cm-1": 227, "symmetry": "Bu (⊥ b)", "relative_intensity": 24, "raman_active": false, "kinetic_energy": "Mn 57%, Pd 32%"}, {"frequency_cm-1": 231, "symmetry": "Au (∥ b)", "relative_intensity": 4, "raman_active": false, "kinetic_energy": "Pd 75%, O 16%"}, {"frequency_cm-1": 245, "symmetry": "Bg", "relative_intensity": null, "raman_active": true, "kinetic_energy": "Pd 46%, Mn 42%"}, {"frequency_cm-1": 247, "symmetry": "Ag", "relative_intensity": null, "raman_active": true, "kinetic_energy": "O 80%"}, {"frequency_cm-1": 271, "symmetry": "Bu (⊥ b)", "relative_intensity": 3, "raman_active": false, "kinetic_energy": "O 48%, Pd 40%"}, {"frequency_cm-1": 298, "symmetry": "Bg", "relative_intensity": null, "raman_active": true, "kinetic_energy": "O 83%", "motion": "stretches Mn–O"}, {"frequency_cm-1": 336, "symmetry": "Au (∥ b)", "relative_intensity": 0, "raman_active": false, "kinetic_energy": "O 95%", "motion": "stretches Mn–O"}, {"frequency_cm-1": 337, "symmetry": "Ag", "relative_intensity": null, "raman_active": true, "kinetic_energy": "Pd 75%, O 18%"}, {"frequency_cm-1": 338, "symmetry": "Bu (⊥ b)", "relative_intensity": 2, "raman_active": false, "kinetic_energy": "Pd 67%, O 30%"}, {"frequency_cm-1": 396, "symmetry": "Ag", "relative_intensity": null, "raman_active": true, "kinetic_energy": "O 96%", "motion": "stretches Mn–O"}, {"frequency_cm-1": 410, "symmetry": "Bu (⊥ b)", "relative_intensity": 12, "raman_active": false, "kinetic_energy": "O 88%", "motion": "stretches Mn–O"}, {"frequency_cm-1": 462, "symmetry": "Bg", "relative_intensity": null, "raman_active": true, "kinetic_energy": "O 91%", "motion": "stretches Pd–O"}, {"frequency_cm-1": 487, "symmetry": "Ag", "relative_intensity": null, "raman_active": true, "kinetic_energy": "O 99%", "motion": "stretches Pd–O"}, {"frequency_cm-1": 490, "symmetry": "Bu (⊥ b)", "relative_intensity": 56, "raman_active": false, "kinetic_energy": "O 89%", "motion": "stretches Pd–O"}, {"frequency_cm-1": 494, "symmetry": "Bg", "relative_intensity": null, "raman_active": true, "kinetic_energy": "O 91%", "motion": "stretches Pd–O"}, {"frequency_cm-1": 501, "symmetry": "Au (∥ b)", "relative_intensity": 0, "raman_active": false, "kinetic_energy": "O 89%", "motion": "stretches Pd–O"}, {"frequency_cm-1": 506, "symmetry": "Ag", "relative_intensity": null, "raman_active": true, "kinetic_energy": "O 93%", "motion": "stretches Pd–O"}, {"frequency_cm-1": 515, "symmetry": "Bu (⊥ b)", "relative_intensity": 47, "raman_active": false, "kinetic_energy": "O 92%", "motion": "stretches Pd–O"}, {"frequency_cm-1": 527, "symmetry": "Au (∥ b)", "relative_intensity": 100, "raman_active": false, "kinetic_energy": "O 86%", "motion": "stretches Pd–O and Mn–O"}, {"frequency_cm-1": 536, "symmetry": "Bg", "relative_intensity": null, "raman_active": true, "kinetic_energy": "O 92%", "motion": "stretches Pd–O"}, {"frequency_cm-1": 537, "symmetry": "Au (∥ b)", "relative_intensity": 41, "raman_active": false, "kinetic_energy": "O 95%", "motion": "stretches Pd–O"}, {"frequency_cm-1": 540, "symmetry": "Bu (⊥ b)", "relative_intensity": 47, "raman_active": false, "kinetic_energy": "O 84%, Pd 16%", "motion": "stretches Pd–O"}, {"frequency_cm-1": 546, "symmetry": "Ag", "relative_intensity": null, "raman_active": true, "kinetic_energy": "O 98%", "motion": "stretches Pd–O"}, {"frequency_cm-1": 548, "symmetry": "Bu (⊥ b)", "relative_intensity": 95, "raman_active": false, "kinetic_energy": "O 79%, Pd 21%", "motion": "stretches Pd–O"}, {"frequency_cm-1": 558, "symmetry": "Bg", "relative_intensity": null, "raman_active": true, "kinetic_energy": "O 93%", "motion": "stretches Pd–O"}, {"frequency_cm-1": 567, "symmetry": "Ag", "relative_intensity": null, "raman_active": true, "kinetic_energy": "O 100%", "motion": "stretches Pd–O and Mn–O"}, {"frequency_cm-1": 574, "symmetry": "Au (∥ b)", "relative_intensity": 60, "raman_active": false, "kinetic_energy": "O 90%", "motion": "stretches Pd–O"}, {"frequency_cm-1": 622, "symmetry": "Bu (⊥ b)", "relative_intensity": 40, "raman_active": false, "kinetic_energy": "O 83%, Pd 16%", "motion": "stretches Pd–O and Mn–O"}, {"frequency_cm-1": 624, "symmetry": "Ag", "relative_intensity": null, "raman_active": true, "kinetic_energy": "O 94%", "motion": "stretches Pd–O and Mn–O"}]}, "ground_state": {"method": "r²SCAN+U", "program": "dft", "energy_above_hull_meV_per_atom": 116, "magnetic_order": "antiferromagnetic"}, "notes_on_the_results": {"notes": ["The second strongest line, at 548 cm⁻¹, is 95% as strong as the strongest, so a small error could make them change places.", "The Born charges, as means over directions and each element's atoms, are 2.56 for Mn, 3.02 for Pd and −1.77 for O. A line's dipole needn't follow from the mean Born charges, since their principal values run from 1.99 to 3.51 for Mn, from 0.95 to 5.11 for Pd and from −2.65 to −0.47 for O."]}, "run_times": {"this_property": ["r²SCAN+U finite-difference Γ-point phonons with their ground state (13 atoms, 144 k-points, spin-polarised): 9.9 min on 16 vCPUs (Intel Xeon).", "r²SCAN+U single point with Berry-phase polarisation, 24 runs (13 atoms, 7×7×7 k-mesh, spin-polarised): 11 to 80 s each on 16 vCPUs, summing to 18 min.", "HSE06 single point (13 atoms, 60 k-points, spin-polarised): 49 s on 16 vCPUs (Intel Xeon).", "HSE06 DFPT permittivity and Born charges with their ground state (13 atoms, 60 k-points, further k-points of its own for the field's response, spin-polarised): 8.9 min on 32 vCPUs (Intel Xeon).", "Together these used 13 vCPU-hours."]}}